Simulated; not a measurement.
{"material": "PtSn₄ on AlGaAs₂(110)", "family": "metallic compounds on III–V and II–VI semiconductors", "design": {"semiconductor": "AlGaAs2", "face": "(110)", "contact": "PtSn4"}, "name": "PtSn₄ on AlGaAs₂(110)", "semiconductor": "AlGaAs2", "semiconductor_face": "(110)", "contact": "PtSn4", "contact_structure": "relaxed from COD 1522862", "contact_space_group": "Ccce", "spin": "none, so any magnetic order is left out", "terminating_element": null, "segregated_element": null, "method": "Periodic cells of alternating semiconductor and contact, each with two interfaces and its own orientation of the contact, which takes the strain. The learned potential PET-MAD chose each cell's endings and arrangement. Our DFT code then relaxed all but the semiconductor's middle in r²SCAN (with that build's own PAW datasets, at 570 eV). That build's own runs of the bulk crystals set its energies and levels against tables of the crystals' lattices, energies of formation and HSE06 band edges. Those tables and the comparison with measurements were made beforehand, with older builds of our DFT code. The potential searched the cell twice, on slabs with 6 and with 12 Å of the contact, and the first structure was kept unless the second was over 0.02 J/m² lower by that potential. A barrier joins r²SCAN's Fermi level to the bulk's HSE06 band edges through the electrostatic potential in that middle, with spin–orbit coupling in the valence edge. It and the interface energy are means of the cell's two interfaces. The interface energy is against the bulk semiconductor and the strained contact, whose strain energy is the learned potential's, at the chemical potentials given, which are in the middle of any range that is left free, and against the pure element for any added atoms. That with no reservoir has each cell at the potentials that favour it least, of those that the two crystals allow with the difference between the two mixed elements held as given. A relaxation has settled once its forces are under 0.12 eV/Å and the next step promises under 0.03 eV, or once they are under 0.35 eV/Å and two steps have gained under 0.03 eV.", "check_against_measurements": {"summary": "This method failed its comparison with measurements on such contacts. Against 47 published barriers of cleanly laid contacts on III–V crystals, nearly all pure metals and two on an antimony-covered face, it was 0.30 eV off (root mean square), and 0.19 eV too low on average. The difference between two contacts on one crystal was 0.22 eV off, which is worse than the 0.17 eV of predicting none, though the difference between two semiconductors under one metal did beat that. These compounds, the ordered alloys and interface energies are unchecked. So these values are this method's, and aren't known to be a real contact's.", "properties": {}}, "notes": ["with one cell, the barrier is that of the arrangement found, and another search could give a different one", "arsenic's chemical potential is against its layers as r²SCAN relaxed them, which lie much further apart than in grey arsenic", "every interface is clean and at 0 K; the search lets the outer 3 to 4 Å of each crystal mix, which for a reactive metal can take up most or all of the contact, as that may be only 11 Å thick", "the search is short and can miss the lowest arrangement, and the barriers have no image lowering or band bending", "the k-mesh is shifted to leave out the zone's centre, so states at a band's very edge aren't sampled; a negative barrier means that the Fermi level lies in the band, and its size is rough", "VASP supplied the band edges' small steps from the k-mesh to the true extrema, and the spin–orbit shift", "the two mixed elements' chemical potentials differ as the energies of formation of AlAs and GaAs do, or as nearly as the contact allows", "AlGaAs₂ is an ordered crystal, which stands for the alloy with equal parts", "a parent compound's calculated gap is 0.2 to 0.4 eV too narrow, so this crystal's is probably narrower than the real alloy's"], "electron_barrier_eV": 1.11, "hole_barrier_eV": 0.63, "hse06_band_gap_eV": 1.74, "interface_energy_J_per_m2": 0.67, "interface_energy_with_no_reservoir_J_per_m2": 0.71, "values_are": "means over the cells", "cells_without_a_result": 0, "barrier_standard_error_eV": 0.14, "barrier_standard_error_is": "from the 0.14 eV by which such a contact's cells usually scatter", "chemical_potentials_against_the_elements_eV": {"Al": -0.79, "Ga": -0.45, "As": -0.45, "Pt": -0.8, "Sn": -0.2}, "cells": [{"contact_face": "(001)", "contact_strains_percent": [5.9, -3.8], "area_angstrom2": 113.8, "formula": "Al35As76Ga40Pt13Sn52", "electron_barrier_eV": 1.11, "hole_barrier_eV": 0.63, "interface_energy_J_per_m2": 0.67, "k_mesh": [4, 2, 1], "largest_force_eV_per_angstrom": 0.078, "relaxation_settled": true, "thickest_mixed_layer_angstrom": 0.4, "contact_atoms": 65, "contact_atoms_over_3.6_angstrom_from_the_semiconductors": 45, "structure_from_the_learned_potential": {"lattice_angstrom": [[4.015, 5.667, 0.0], [-12.044, 11.333, 0.0], [1.26, 0.298, 45.249]], "species": ["Sn", "Sn", "Sn", "Sn", "Sn", "Sn", "Sn", "Sn", "Sn", "Sn", "Sn", "Pt", "Pt", "Pt", "Sn", "Sn", "Sn", "Sn", "As", "Sn", "Sn", "Sn", "As", "As", "Ga", "As", "As", "Ga", "As", "Ga", "Ga", "Ga", "Al", "Al", "Al", "As", "As", "As", "Al", "As", "Al", "As", "As", "As", "As", "As", "Ga", "As", "Ga", "Ga", "Ga", "Ga", "Al", "Al", "Al", "Al", "Al", "As", "As", "As", "As", "As", "Ga", "As", "Ga", "As", "Ga", "As", "Ga", "As", "Ga", "As", "Al", "Al", "Al", "Al", "Al", "As", "As", "As", "As", "As", "Ga", "As", "Ga", "As", "Ga", "As", "Ga", "As", "Ga", "As", "Al", "Al", "Al", "Al", "Al", "As", "As", "As", "As", "As", "Ga", "As", "Ga", "As", "Ga", "As", "Ga", "As", "Ga", "As", "Al", "Al", "Al", "Al", "Al", "As", "As", "As", "As", "As", "Ga", "As", "Ga", "As", "Ga", "As", "Ga", "As", "Ga", "As", "As", "As", "As", "As", "As", "Al", "Al", "Al", "Al", "Al", "Ga", "Ga", "Ga", "Ga", "As", "As", "Ga", "As", "As", "As", "As", "Al", "As", "Al", "As", "Al", "As", "Al", "As", "Al", "Ga", "As", "As", "Ga", "Ga", "Ga", "As", "As", "Ga", "As", "Pt", "Sn", "Sn", "Sn", "Sn", "Sn", "Sn", "Sn", "Sn", "Sn", "Sn", "Pt", "Pt", "Pt", "Sn", "Sn", "Sn", "Sn", "Sn", "Sn", "Sn", "Sn", "Sn", "Sn", "Sn", "Sn", "Pt", "Pt", "Pt", "Sn", "Sn", "Sn", "Sn", "Sn", "Sn", "Sn", "Sn", "Sn", "Sn", "Sn", "Sn", "Pt", "Pt", "Pt"], "cartesian_positions_angstrom": [[-9.565, 9.368, -19.712], [-5.751, 8.614, -19.739], [-0.134, 3.582, -19.648], [-2.784, 9.235, -19.617], [-8.463, 14.178, -19.592], [0.973, 8.546, -19.528], [2.484, 5.904, -18.918], [-7.033, 11.514, -18.599], [-3.927, 11.952, -18.474], [-1.413, 6.397, -18.477], [-4.483, 5.879, -18.41], [-7.663, 8.876, -17.783], [1.741, 3.59, -17.747], [-0.912, 8.956, -17.698], [-10.657, 12.501, -16.778], [-6.02, 13.957, -16.505], [-5.469, 7.993, -16.488], [-0.336, 4.564, -16.41], [-8.538, 10.758, -16.341], [-8.353, 15.678, -16.179], [-2.85, 9.125, -15.885], [-3.03, 3.662, -15.855], [-5.814, 12.623, -14.156], [1.914, 7.296, -14.12], [-3.786, 11.082, -14.15], [-10.063, 12.801, -14.074], [-5.87, 6.905, -14.088], [-0.051, 5.868, -14.096], [-2.104, 7.232, -14.01], [-7.988, 11.431, -14.03], [-3.834, 5.504, -13.961], [3.924, 5.792, -13.938], [-5.972, 14.134, -12.161], [-5.967, 8.439, -12.123], [-10.11, 14.239, -12.087], [-7.977, 9.873, -12.133], [-0.051, 4.34, -12.108], [-8.033, 15.545, -12.057], [-2.013, 2.854, -12.001], [-4.012, 9.898, -12.005], [-2.025, 8.497, -11.942], [-4.019, 4.215, -11.901], [-10.039, 12.756, -10.102], [-6.031, 12.78, -10.095], [-6.03, 7.099, -10.056], [2.044, 7.064, -10.032], [-8.023, 11.324, -10.099], [-2.002, 7.072, -9.973], [-4.032, 11.354, -10.028], [-8.004, 16.964, -10.028], [0.013, 5.667, -10.032], [-4.022, 5.682, -9.962], [-10.032, 14.142, -8.052], [-6.019, 14.162, -8.045], [-6.035, 8.507, -8.038], [-1.993, 2.825, -8.032], [-2.012, 8.513, -8.006], [-8.036, 9.925, -8.058], [0.015, 4.231, -8.032], [-4.025, 9.918, -8.031], [-8.027, 15.558, -8.02], [-4.009, 4.229, -7.996], [-8.029, 11.333, -6.022], [-6.022, 12.756, -6.022], [-4.015, 5.667, -6.022], [-2.007, 7.089, -6.022], [-4.015, 11.333, -6.022], [-6.022, 7.089, -6.022], [4.015, 5.667, -6.022], [-10.037, 12.756, -6.022], [0.0, 5.667, -6.022], [2.007, 7.089, -6.022], [-6.022, 14.167, -4.015], [-2.007, 8.5, -4.015], [-6.022, 8.5, -4.015], [2.007, 2.833, -4.015], [-2.007, 2.833, -4.015], [-8.029, 9.911, -4.015], [-4.015, 4.245, -4.015], [-4.015, 9.911, -4.015], [-8.029, 15.578, -4.015], [-0.0, 4.245, -4.015], [-8.029, 11.333, -2.007], [-6.022, 12.756, -2.007], [-4.015, 5.667, -2.007], [-2.007, 7.089, -2.007], [-4.015, 11.333, -2.007], [-6.022, 7.089, -2.007], [4.015, 5.667, -2.007], [-10.037, 12.756, -2.007], [0.0, 5.667, -2.007], [2.007, 7.089, -2.007], [-6.022, 14.167, -0.0], [-2.007, 8.5, -0.0], [-6.022, 8.5, -0.0], [2.007, 2.833, -0.0], [-2.007, 2.833, -0.0], [-8.029, 9.911, 0.0], [-4.015, 4.245, 0.0], [-4.015, 9.911, 0.0], [-8.029, 15.578, 0.0], [0.0, 4.245, 0.0], [-8.029, 11.333, 2.007], [-6.022, 12.756, 2.007], [-4.015, 5.667, 2.007], [-2.007, 7.089, 2.007], [-4.015, 11.333, 2.007], [-6.022, 7.089, 2.007], [4.015, 5.667, 2.007], [-10.037, 12.756, 2.007], [0.0, 5.667, 2.007], [2.007, 7.089, 2.007], [-6.022, 14.167, 4.015], [-2.007, 8.5, 4.015], [-6.022, 8.5, 4.015], [2.007, 2.833, 4.015], [-2.007, 2.833, 4.015], [-8.029, 9.911, 4.015], [-4.015, 4.245, 4.015], [-4.015, 9.911, 4.015], [-8.029, 15.578, 4.015], [0.0, 4.245, 4.015], [-8.029, 11.333, 6.022], [-6.022, 12.756, 6.022], [-4.015, 5.667, 6.022], [-2.007, 7.089, 6.022], [-4.015, 11.333, 6.022], [-6.022, 7.089, 6.022], [4.015, 5.667, 6.022], [-10.037, 12.756, 6.022], [0.0, 5.667, 6.022], [2.007, 7.089, 6.022], [-4.0, 4.219, 7.999], [-4.027, 9.902, 8.0], [-8.06, 9.92, 8.041], [0.02, 4.237, 8.042], [-8.036, 15.59, 8.077], [-2.005, 8.507, 8.002], [-6.046, 8.516, 8.006], [-1.981, 2.817, 8.042], [-6.047, 14.164, 8.044], [-10.032, 14.148, 8.069], [-4.015, 5.671, 9.963], [-4.059, 11.36, 9.966], [0.045, 5.662, 10.051], [-8.082, 11.332, 10.062], [-1.979, 7.048, 9.96], [-6.042, 7.071, 9.973], [-8.002, 16.971, 10.138], [-6.073, 12.756, 10.07], [2.052, 7.091, 10.08], [-10.056, 12.799, 10.157], [-4.042, 9.857, 11.874], [-2.025, 8.521, 11.88], [-4.014, 4.242, 11.949], [-6.057, 8.488, 11.956], [-8.082, 9.85, 12.038], [-1.971, 2.921, 12.033], [0.012, 4.353, 12.155], [-6.021, 14.056, 12.165], [-8.0, 15.551, 12.218], [-10.044, 14.211, 12.223], [-4.018, 5.779, 13.828], [-6.106, 7.022, 13.891], [-2.152, 7.352, 13.996], [-8.066, 11.241, 14.036], [-3.841, 10.93, 14.054], [-0.072, 5.947, 14.065], [2.041, 7.222, 14.056], [-5.913, 12.423, 14.064], [-8.026, 17.054, 14.189], [-9.984, 12.776, 14.254], [-2.962, 9.144, 15.652], [-0.472, 10.113, 16.125], [-5.476, 8.293, 16.143], [-7.879, 9.933, 16.407], [-2.165, 2.711, 16.492], [-0.249, 5.145, 16.608], [-5.669, 13.122, 16.626], [-8.19, 16.595, 16.925], [-9.977, 12.856, 17.064], [-3.49, 11.216, 17.228], [-2.427, 7.022, 17.255], [-4.995, 6.378, 18.14], [-7.659, 12.054, 18.203], [1.693, 6.285, 18.222], [1.302, 3.719, 19.01], [-7.281, 14.635, 19.012], [-1.381, 9.433, 19.19], [-4.46, 8.954, 19.275], [-8.283, 9.58, 19.374], [-1.648, 3.037, 19.519], [-9.478, 12.329, 20.357], [-0.171, 6.636, 20.208], [-2.812, 12.385, 20.242], [3.625, 6.029, 20.264], [-3.136, 6.008, 20.254], [-5.782, 11.74, 20.182], [-9.002, 14.866, 21.304], [0.36, 9.177, 21.375], [-6.308, 9.212, 21.357], [0.773, 4.637, 22.407], [-1.899, 10.366, 22.427], [-8.568, 10.335, 22.487], [-6.711, 13.754, 22.386], [-1.378, 2.417, 22.574], [-4.011, 8.039, 22.386], [-8.07, 16.568, 23.401], [-2.701, 5.183, 23.518], [-5.31, 10.914, 23.352], [-9.874, 13.158, 23.589], [-0.656, 7.505, 23.426], [-7.256, 7.548, 23.545], [1.578, 6.356, 24.48], [-4.949, 6.381, 24.502], [-7.53, 12.054, 24.44]]}, "structure_relaxed_in_r2scan": {"lattice_angstrom": [[4.015, 5.667, 0.0], [-12.044, 11.333, 0.0], [1.275, 0.272, 45.297]], "species": ["Sn", "Sn", "Sn", "Sn", "Sn", "Sn", "Sn", "Sn", "Sn", "Sn", "Sn", "Pt", "Pt", "Pt", "Sn", "Sn", "Sn", "Sn", "As", "Sn", "Sn", "Sn", "As", "As", "Ga", "As", "As", "Ga", "As", "Ga", "Ga", "Ga", "Al", "Al", "Al", "As", "As", "As", "Al", "As", "Al", "As", "As", "As", "As", "As", "Ga", "As", "Ga", "Ga", "Ga", "Ga", "Al", "Al", "Al", "Al", "Al", "As", "As", "As", "As", "As", "Ga", "As", "Ga", "As", "Ga", "As", "Ga", "As", "Ga", "As", "Al", "Al", "Al", "Al", "Al", "As", "As", "As", "As", "As", "Ga", "As", "Ga", "As", "Ga", "As", "Ga", "As", "Ga", "As", "Al", "Al", "Al", "Al", "Al", "As", "As", "As", "As", "As", "Ga", "As", "Ga", "As", "Ga", "As", "Ga", "As", "Ga", "As", "Al", "Al", "Al", "Al", "Al", "As", "As", "As", "As", "As", "Ga", "As", "Ga", "As", "Ga", "As", "Ga", "As", "Ga", "As", "As", "As", "As", "As", "As", "Al", "Al", "Al", "Al", "Al", "Ga", "Ga", "Ga", "Ga", "As", "As", "Ga", "As", "As", "As", "As", "Al", "As", "Al", "As", "Al", "As", "Al", "As", "Al", "Ga", "As", "As", "Ga", "Ga", "Ga", "As", "As", "Ga", "As", "Pt", "Sn", "Sn", "Sn", "Sn", "Sn", "Sn", "Sn", "Sn", "Sn", "Sn", "Pt", "Pt", "Pt", "Sn", "Sn", "Sn", "Sn", "Sn", "Sn", "Sn", "Sn", "Sn", "Sn", "Sn", "Sn", "Pt", "Pt", "Pt", "Sn", "Sn", "Sn", "Sn", "Sn", "Sn", "Sn", "Sn", "Sn", "Sn", "Sn", "Sn", "Pt", "Pt", "Pt"], "cartesian_positions_angstrom": [[-9.617, 9.388, -19.708], [-5.732, 8.608, -19.753], [-0.178, 3.666, -19.63], [-2.786, 9.246, -19.638], [-8.472, 14.111, -19.577], [0.933, 8.577, -19.564], [2.545, 5.9, -19.027], [-7.084, 11.504, -18.617], [-3.958, 11.995, -18.61], [-1.402, 6.393, -18.489], [-4.5, 5.907, -18.433], [-7.643, 8.891, -17.829], [1.749, 3.609, -17.781], [-0.935, 8.973, -17.711], [-10.611, 12.502, -16.809], [-5.994, 13.991, -16.45], [-5.472, 8.004, -16.486], [-0.346, 4.557, -16.421], [-8.529, 10.696, -16.277], [-8.353, 15.705, -16.206], [-2.85, 9.113, -15.849], [-3.038, 3.624, -15.848], [-5.81, 12.617, -14.122], [1.908, 7.282, -14.11], [-3.784, 11.077, -14.136], [-10.074, 12.779, -14.081], [-5.876, 6.91, -14.079], [-0.056, 5.849, -14.093], [-2.103, 7.228, -13.997], [-7.983, 11.424, -13.993], [-3.84, 5.48, -13.982], [3.917, 5.784, -13.918], [-5.97, 14.144, -12.149], [-5.956, 8.442, -12.112], [-10.114, 14.231, -12.091], [-7.97, 9.874, -12.101], [-0.054, 4.332, -12.101], [-8.039, 15.536, -12.042], [-2.026, 2.851, -11.998], [-4.002, 9.905, -11.99], [-2.015, 8.497, -11.935], [-4.022, 4.23, -11.89], [-10.04, 12.754, -10.101], [-6.023, 12.78, -10.088], [-6.024, 7.097, -10.046], [2.038, 7.06, -10.028], [-8.018, 11.331, -10.089], [-1.999, 7.07, -9.964], [-4.024, 11.356, -10.026], [-8.008, 16.965, -10.027], [0.009, 5.665, -10.037], [-4.019, 5.685, -9.959], [-10.033, 14.144, -8.053], [-6.02, 14.165, -8.045], [-6.032, 8.511, -8.037], [-1.994, 2.824, -8.032], [-2.01, 8.514, -8.005], [-8.036, 9.934, -8.053], [0.013, 4.238, -8.032], [-4.022, 9.925, -8.027], [-8.027, 15.566, -8.017], [-4.008, 4.236, -7.994], [-8.029, 11.333, -6.022], [-6.022, 12.756, -6.022], [-4.015, 5.667, -6.022], [-2.007, 7.089, -6.022], [-4.015, 11.333, -6.022], [-6.022, 7.089, -6.022], [4.015, 5.667, -6.022], [-10.037, 12.756, -6.022], [0.0, 5.667, -6.022], [2.007, 7.089, -6.022], [-6.022, 14.167, -4.015], [-2.007, 8.5, -4.015], [-6.022, 8.5, -4.015], [2.007, 2.833, -4.015], [-2.007, 2.833, -4.015], [-8.029, 9.911, -4.015], [-4.015, 4.245, -4.015], [-4.015, 9.911, -4.015], [-8.029, 15.578, -4.015], [0.0, 4.245, -4.015], [-8.029, 11.333, -2.007], [-6.022, 12.756, -2.007], [-4.015, 5.667, -2.007], [-2.007, 7.089, -2.007], [-4.015, 11.333, -2.007], [-6.022, 7.089, -2.007], [4.015, 5.667, -2.007], [-10.037, 12.756, -2.007], [0.0, 5.667, -2.007], [2.007, 7.089, -2.007], [-6.022, 14.167, 0.0], [-2.007, 8.5, 0.0], [-6.022, 8.5, 0.0], [2.007, 2.833, 0.0], [-2.007, 2.833, 0.0], [-8.029, 9.911, 0.0], [-4.015, 4.245, 0.0], [-4.015, 9.911, 0.0], [-8.029, 15.578, 0.0], [0.0, 4.245, 0.0], [-8.029, 11.333, 2.007], [-6.022, 12.756, 2.007], [-4.015, 5.667, 2.007], [-2.007, 7.089, 2.007], [-4.015, 11.333, 2.007], [-6.022, 7.089, 2.007], [4.015, 5.667, 2.007], [-10.037, 12.756, 2.007], [0.0, 5.667, 2.007], [2.007, 7.089, 2.007], [-6.022, 14.167, 4.015], [-2.007, 8.5, 4.015], [-6.022, 8.5, 4.015], [2.007, 2.833, 4.015], [-2.007, 2.833, 4.015], [-8.029, 9.911, 4.015], [-4.015, 4.245, 4.015], [-4.015, 9.911, 4.015], [-8.029, 15.578, 4.015], [0.0, 4.245, 4.015], [-8.029, 11.333, 6.022], [-6.022, 12.756, 6.022], [-4.015, 5.667, 6.022], [-2.007, 7.089, 6.022], [-4.015, 11.333, 6.022], [-6.022, 7.089, 6.022], [4.015, 5.667, 6.022], [-10.037, 12.756, 6.022], [0.0, 5.667, 6.022], [2.007, 7.089, 6.022], [-4.001, 4.231, 7.999], [-4.026, 9.911, 8.001], [-8.06, 9.929, 8.043], [0.02, 4.247, 8.039], [-8.036, 15.6, 8.07], [-2.005, 8.509, 8.005], [-6.046, 8.519, 8.007], [-1.982, 2.823, 8.039], [-6.049, 14.168, 8.045], [-10.032, 14.153, 8.068], [-4.014, 5.683, 9.963], [-4.057, 11.372, 9.964], [0.047, 5.668, 10.051], [-8.078, 11.339, 10.067], [-1.978, 7.053, 9.964], [-6.04, 7.079, 9.974], [-8.002, 16.98, 10.132], [-6.069, 12.764, 10.069], [2.052, 7.095, 10.07], [-10.051, 12.804, 10.155], [-4.038, 9.873, 11.861], [-2.022, 8.537, 11.881], [-4.011, 4.254, 11.934], [-6.046, 8.5, 11.958], [-8.076, 9.864, 12.042], [-1.972, 2.928, 12.021], [0.01, 4.361, 12.14], [-6.021, 14.069, 12.163], [-7.998, 15.56, 12.194], [-10.046, 14.224, 12.214], [-3.995, 5.775, 13.828], [-6.093, 7.014, 13.877], [-2.147, 7.357, 13.988], [-8.072, 11.257, 14.053], [-3.825, 10.924, 14.054], [-0.075, 5.939, 14.068], [2.039, 7.204, 14.02], [-5.904, 12.43, 14.053], [-8.03, 17.039, 14.184], [-10.002, 12.787, 14.248], [-2.966, 9.151, 15.676], [-0.453, 10.119, 16.113], [-5.485, 8.264, 16.144], [-7.87, 9.923, 16.433], [-2.156, 2.702, 16.459], [-0.262, 5.12, 16.593], [-5.671, 13.106, 16.62], [-8.214, 16.598, 16.888], [-9.968, 12.849, 17.04], [-3.486, 11.236, 17.204], [-2.447, 6.98, 17.201], [-4.985, 6.357, 18.144], [-7.661, 12.039, 18.256], [1.694, 6.312, 18.253], [1.314, 3.711, 18.952], [-7.329, 14.66, 18.957], [-1.357, 9.395, 19.2], [-4.429, 8.946, 19.319], [-8.29, 9.56, 19.418], [-1.657, 3.093, 19.52], [-9.51, 12.322, 20.359], [-0.171, 6.668, 20.202], [-2.797, 12.371, 20.232], [3.602, 6.057, 20.284], [-3.112, 5.976, 20.217], [-5.748, 11.665, 20.16], [-9.017, 14.857, 21.253], [0.354, 9.182, 21.437], [-6.326, 9.2, 21.405], [0.752, 4.688, 22.391], [-1.919, 10.404, 22.431], [-8.629, 10.323, 22.508], [-6.713, 13.704, 22.369], [-1.335, 2.394, 22.539], [-3.991, 8.009, 22.391], [-8.033, 16.525, 23.383], [-2.671, 5.141, 23.552], [-5.295, 10.891, 23.388], [-9.9, 13.208, 23.592], [-0.652, 7.514, 23.473], [-7.295, 7.566, 23.53], [1.615, 6.365, 24.462], [-4.943, 6.369, 24.482], [-7.575, 12.023, 24.418]]}}], "run_times": ["structure search with the learned potential PET-MAD (216 atoms): 906 s on 16 vCPUs (AMD EPYC).", "structure search with the learned potential PET-MAD (216 atoms): 960 s on 16 vCPUs (Intel Xeon).", "r²SCAN relaxation of a contact's cell in our DFT code (216 atoms): 643 s on 60 vCPUs (Intel Xeon).", "r²SCAN single point of a contact's cell in our DFT code (216 atoms): 96 s on 60 vCPUs (AMD EPYC).", "r²SCAN single point of the bulk semiconductor in our DFT code (4 atoms): 11 s on 16 vCPUs (Intel Xeon).", "r²SCAN single points of the bulk references in our DFT code, 4 runs (1 to 10 atoms): 5 to 40 s each on 8 vCPUs (AMD EPYC, Intel Xeon).", "r²SCAN single points of the bulk references in our DFT code, 3 runs (1 to 4 atoms): 4 to 7 s each on 16 vCPUs (AMD EPYC)."]}